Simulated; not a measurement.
{"formula": "CoS2", "space_group": "C2/m", "property": "Bader charges", "method": {"name": "r²SCAN, with Bader's analysis of the density", "program": "our DFT code", "known_error": "In our tests on over 100 crystals, our DFT code's and VASP's mean charges of an element differed by 0.01 e in the median, and by about 0.3 e at most, in perchlorates, where our DFT code's match a calculation with all the electrons."}, "notes": ["Sites are numbered by element in the order of the structure's list, and are given only where an element's atoms differ by 0.05 e or more.", "A Bader charge is not an oxidation state: in a salt it's usually smaller, and in an alloy it also counts how the atoms share the space.", "Our own script averages the atoms' charges, and gives any maximum of the density on a bond between two like atoms of a non-metal or metalloid to those atoms.", "Electrons between the atoms, as in an electride, count as an atom's unless the density has a maximum there.", "The remaining notes are on the crystal's structure and ground state.", "Without a U, r²SCAN can turn an insulating sulfide or selenide with moments into a metal, as r²SCAN did GaV₄S₈ in our tests, though most such metals had no gap in HSE06 either.", "r²SCAN can give a metal moments that are too large, or that the real one lacks, and can choose the wrong order."], "caution": "The crystal's structure or ground state is in some doubt; see the notes after the results.", "values": {"mean_charges_e": {"Co": 0.74, "S": -0.37}, "charges_of_unlike_sites_e": {"S1": -0.44, "S2": -0.37, "S3": -0.31}, "mean_basin_volumes_Å3": {"Co": 9.2, "S": 16.8}}, "structure": {"cell": {"a": 16.799, "b": 3.358, "c": 4.553, "beta": 90.03}, "sites": [["Co", "2a", 0, 0, 0], ["Co", "4i", 0.3414, 0, 0.4745], ["S", "4i", 0.1213, 0, 0.809], ["S", "4i", 0.2147, 0, 0.2692], ["S", "4i", 0.4595, 0, 0.6911]], "relaxed_in": "r²SCAN", "starting_structure": "a calculated one from the Alexandria database"}, "ground_state": {"method": "r²SCAN", "program": "our DFT code", "energy_above_hull_meV_per_atom": 50, "magnetic_order": "antiferromagnetic", "kind_of_order_is_decided_in_this_method": false}, "notes_on_the_results": {"notes": ["The remaining notes are on the crystal's structure and ground state.", "The crystal lies 50 meV per atom above another structure of this formula, a measured one (COD 9007682) in space group Pa-3.", "The magnetic order is undecided, since the lowest states are too close to rank with confidence."]}, "run_times": {"this_property": ["Our DFT code, r²SCAN single point with Bader charges (18 atoms, 400 k-points, spin-polarised): 2.4 min on 16 vCPUs (Intel Xeon)."]}}